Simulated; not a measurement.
{"formula": "Hf5AlSn2", "space_group": "I4/mcm", "property": "surface energy and work function", "of": {"face": "(1 1 0)", "terminations": ["Hf2Sn2, with 2 Hf at 1.62 Å beneath it as cut", "2 Hf, with Sn at 0.95 Å beneath it as cut"]}, "method": {"name": "r²SCAN on a slab", "program": "dft", "known_error": "In our r²SCAN tests, work functions were 0.2 eV too low on average and up to 0.7 (37 faces of 16 crystals), and five elements' mean surface energies within 21% of measurement; compounds' are untested."}, "notes": ["The surface stress is rough: in our test on one face of a metal, it went from 0.8 to 1.9 N/m with the mesh and the thickness.", "The cut breaks 23.2 Hf–Hf (3.25 to 3.53 Å) and 23.2 Hf–Sn (2.92 to 3.21 Å) bonds per nm², for the two new faces together.", "The slab's two sides differ, so its energy and stress are their means, and any pair of numbers is in the order of the terminations.", "The slab is bare and stoichiometric. A learned potential (PET-OMat) chose its cut and starting positions, from which r²SCAN relaxed it, with its middle held. A reconstruction may have been missed, and no other thickness was tried.", "The values leave out spin–orbit coupling."], "structure": {"cell": {"a": 11.034, "c": 5.516}, "sites": [["Hf", "4b", 0, 0.5, 0.25], ["Hf", "16k", 0.0759, 0.2158, 0], ["Al", "4a", 0, 0, 0.25], ["Sn", "8h", 0.1647, 0.6647, 0]], "relaxed_in": "r²SCAN", "starting_structure": "a calculated one from the Materials Cloud three-dimensional crystals database, as copied in the data set Massive Atomic Diversity", "slab": {"atoms": 32, "thickness_A": 15.6, "surface_cell": {"a": 5.52, "b": 8.28, "gamma": 70.5}}}, "values": {"mean_surface_energy_J_per_m2": 1.7, "work_function_eV": [4.28, 3.87], "mean_tensile_surface_stress_averaged_over_directions_N_per_m": 2.2, "outer_atoms_move_out_from_slab_middle_A": [{"Sn": 0.07, "Hf": -0.2}, {"Hf": -0.12}]}, "ground_state": {"method": "r²SCAN", "program": "dft", "energy_above_hull_meV_per_atom": 0, "magnetic_order": "none"}, "run_times": {"this_property": ["The learned potential PET-OMat, first guess at the structure, which DFT may not use (16 atoms): 15 s on 4 vCPUs (AMD EPYC).", "The learned potential PET-OMat, screening and relaxations of candidate slabs, 4 runs (at most 112 atoms): from 65 s (1 face) to 5.5 min (12 faces) on 16 vCPUs (AMD EPYC), summing to 9.0 min.", "r²SCAN relaxation in a fixed cell, 3 runs (cell with vacuum, 5 steps): from 88 s (32 atoms, 49 k-points) to 4.0 min (32 atoms, 28 k-points) on 16 vCPUs (AMD EPYC), summing to 8.1 min.", "r²SCAN single point, 6 runs: from 44 s (16 atoms, 686 k-points) to 2.5 min (48 atoms, 49 k-points, cell with vacuum) on 16 vCPUs (AMD EPYC), summing to 8.0 min.", "Together these used 6.7 vCPU-hours.", "These runs were for 3 cuts of its faces together."]}}